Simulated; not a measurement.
{"formula": "Ca2Ru2Si2C", "space_group": "C2/m", "property": "Mössbauer parameters", "of": {"nucleus": "99Ru"}, "method": {"name": "r²SCAN", "program": "dft", "known_error": "In our tests its isomer shifts missed 11 measured ones by 0.06 mm/s on average, of a range of 1.9."}, "notes": ["The parameters are for atoms at rest. Velocities are for the γ ray of 89.4 keV. The coupling is eQVzz, for the excited level's tabulated quadrupole moment Q of +231 mb (Stone, IAEA, INDC(NDS)-0833, 2021).", "The isomer shift is against Ru metal, from the density at the nucleus by a straight line that is fitted to the measured shifts of 11 sites. Four of those are complex ions, which we calculated in salts of our own choice. We haven't compared this nucleus's calculated couplings with measured ones."], "structure": {"cell": {"a": 10.929, "b": 4.084, "c": 7.118, "beta": 130.2}, "sites": [["Ca", "4i", 0.4322, 0, 0.163], ["Ru", "4i", 0.2017, 0, 0.3105], ["Si", "4i", 0.1549, 0, 0.5961], ["C", "2a", 0, 0, 0]], "relaxed_in": "r²SCAN", "starting_structure": "a calculated one from the Alexandria database"}, "values": {"sites": {"Ru": {"isomer_shift_mm_per_s": -0.07, "quadrupole_coupling_mm_per_s": 0.12, "Vzz_1e21_V_per_m2": 1.59, "asymmetry": 0.77, "Vzz_axis": "towards a neighbouring C"}}}, "ground_state": {"method": "r²SCAN", "program": "dft", "energy_above_hull_meV_per_atom": 24, "magnetic_order": "none"}, "notes_on_the_results": {"notes": ["By Löwdin's projections, Ru's d orbitals hold 7.36 electrons, and dxy + dx²−y² − (dxz + dyz)/2 − dz² is +0.30, with z along the axis of Vzz. These counts move charge from anions to cations, so they compare only between sites with like neighbours, and to about 0.03 electron. A positive imbalance makes Vzz more positive, but uneven p orbitals, which aren't counted, often outweigh it."]}, "run_times": {"this_property": ["r²SCAN single point with electric field gradients, 2 runs (7 atoms): 12 s (1,728 k-points) and 23 s (3,200 k-points) on 16 vCPUs (AMD EPYC).", "r²SCAN single point (7 atoms, 720 k-points): 24 s on 4 vCPUs (AMD EPYC).", "Together these used 11 vCPU-minutes."]}}